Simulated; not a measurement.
{"formula": "Y8Pt3Se4S", "space_group": "R-3m", "property": "Bader charges", "method": {"name": "r²SCAN, with Bader's analysis of the density", "program": "our DFT code", "known_error": "In our tests on over 100 crystals, our DFT code's and VASP's mean charges of an element differed by 0.01 e in the median, and by about 0.3 e at most, in perchlorates, where our DFT code's match a calculation with all the electrons."}, "notes": ["A Bader charge is not an oxidation state: in a salt it's usually smaller, and in an alloy it also counts how the atoms share the space.", "Our own script averages the atoms' charges, and gives any maximum of the density on a bond between two like atoms of a non-metal or metalloid to those atoms.", "Electrons between the atoms, as in an electride, count as an atom's unless the density has a maximum there.", "The values leave out spin–orbit coupling."], "structure": {"cell": {"a": 8.055, "c": 20.695}, "sites": [["Y", "6c", 0, 0, 0.2428], ["Y", "18h", 0.164, 0.836, 0.0887], ["Pt", "9d", 0.5, 0, 0.5], ["Se", "3a", 0, 0, 0], ["Se", "9e", 0.5, 0, 0], ["S", "3b", 0, 0, 0.5]], "relaxed_in": "r²SCAN", "starting_structure": "a calculated one from the Alexandria database"}, "values": {"mean_charges_e": {"Y": 1.8, "Pt": -2.26, "Se": -1.5, "S": -1.58}, "mean_basin_volumes_Å3": {"Y": 15.6, "Pt": 34.6, "Se": 32.6, "S": 28.8}}, "ground_state": {"method": "r²SCAN", "program": "our DFT code", "energy_above_hull_meV_per_atom": 52, "magnetic_order": "none"}, "run_times": {"this_property": ["Our DFT code, r²SCAN single point with Bader charges (16 atoms, 700 k-points): 34 s on 16 vCPUs (Intel Xeon)."]}}